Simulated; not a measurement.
{"formula": "LiBr", "space_group": "Fm-3m", "property": "orbital make-up of the electronic states", "method": {"name": "r²SCAN, with Löwdin's projections of the states", "program": "our DFT code", "known_error": "In our tests on 61 crystals, our DFT code and VASP agreed within 0.05 eV on a centre and 1 point on a share nine times in ten, but another choice of orbitals often changes a share by 10 to 60% of itself, and typically moves a centre by 0.1 eV, or by 0.3 for an early metal's d and 0.7 for a metal's p."}, "notes": ["Our DFT code projects the states on free atoms' orbitals, made orthogonal by Löwdin's method, and our own script averages over energy, so counts and shares are approximate.", "A shell's centre is the mean energy of the middle 80% of its filled states, over all its element's atoms, and its marks are the means around their 10% and 90% points. Its count includes its share of the bonds, so a formally empty shell has one too.", "Energies are from the valence-band top, and states are counted down to −17 eV. A shell may have gaps between its marks, so its centre is a mean and needn't be a level. Weight in a distant band can pull a mark far out, and the centre too.", "The shares of the highest filled and the lowest empty state are means over any states that are degenerate with them. Those within 0.3 eV can differ, since a flatter band nearby can outweigh that state.", "These states are calculated without spin–orbit coupling, which would split Br 4p.", "The remaining notes are on the crystal's structure and ground state.", "A real form can lie above another if it is made at high pressure or temperature. DFT can also misrank two forms, as r²SCAN puts rutile above anatase, and hcp Co above bcc.", "The gap of a halide in r²SCAN is typically 25 to 35% too narrow, by our tests."], "caution": "Some of these results are doubtful; see the notes after them.", "structure": {"cell": {"a": 5.48}, "sites": [["Li", "4a", 0, 0, 0], ["Br", "4b", 0.5, 0.5, 0.5]], "relaxed_in": "r²SCAN", "starting_structure": "a measured one from the Crystallography Open Database"}, "values": {"filled_shells": {"Br 4p": {"electrons_per_atom": 5.7, "centre_eV": -1.29, "lower_mark_eV": -2.6, "upper_mark_eV": -0.3}}, "shares_within_0.3_eV_of_the_valence_band_top_percent": {"Br 4p": 99, "the rest": 1}, "shares_within_0.3_eV_of_the_conduction_band_bottom_percent": {"Br 4p": 2, "the rest": 98}, "shares_of_the_highest_filled_state_percent": {"Br 4p": 99, "the rest": 1}, "shares_of_the_lowest_empty_state_percent": {"the rest": 100}}, "ground_state": {"method": "r²SCAN", "program": "our DFT code", "energy_above_hull_meV_per_atom": 7, "magnetic_order": "none"}, "notes_on_the_results": {"notes": ["The rest of the states lies in shells that aren't named, such as most elements' outer s, or in no orbital, as between the atoms. At the conduction-band bottom it is so large that the named shells are a poor description. Most metals' empty p shells aren't projected on, so their neighbours' counts and shares take in part of that weight.", "The remaining notes are on the crystal's structure and ground state.", "The crystal lies 7 meV per atom above another structure of this formula, one from the Materials Project in space group P6_3mc.", "The competing phase LiBr in space group P6_3mc has its ions in tetrahedra, and isn't the usual form, which is rock salt."]}, "run_times": {"this_property": ["Our DFT code, r²SCAN single point with density of states (2 atoms, 8×8×8 k-mesh, 18×18×18 k-mesh for the density of states): 3 s on 4 vCPUs (AMD EPYC)."]}}